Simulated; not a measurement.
{"formula": "Hf2SeS3", "space_group": "P-3m1", "property": "dielectric response", "method": {"name": "r²SCAN perturbation theory for the field, and r²SCAN+rVV10 finite displacements for the vibrations, at 0 K", "program": "dft"}, "notes": ["In our tests on crystals that have gaps under 1.5 eV and no Pb or Bi, the electronic permittivity was up to 40% off.", "The indices and the reflectance, at normal incidence, hold well below the gap and above the vibrations, and the polarisability is by Clausius and Mossotti's relation. A single permittivity is a mean over directions, and the single index and the reflectance follow from the mean electronic permittivity. The principal indices are listed lowest first, and the birefringence is their spread.", "Tensors have x along a and y in the plane of a and b, and a Born tensor is that of the atom at its site's listed position, with a row for each direction of the field. An element's sites are numbered in the structure's order.", "The listed frequencies are harmonic, at Γ and transverse, with each degenerate set given once. Stability away from Γ wasn't calculated.", "The values leave out spin–orbit coupling."], "caution": "Some of these results are doubtful; see the notes after them.", "values": {"static_permittivity": 26.8, "electronic_permittivity": 8.0, "ionic_permittivity": 18.8, "refractive_index": 2.83, "principal_refractive_indices": [2.249, 3.078, 3.078], "birefringence": 0.829, "reflectance_below_the_gap": 0.228, "electronic_polarisability_Å3_per_formula_unit": 23.2, "static_permittivity_tensor": [[37.4, 0, 0], [0, 37.4, 0], [0, 0, 5.64]], "electronic_permittivity_tensor": [[9.47, 0, 0], [0, 9.47, 0], [0, 0, 5.06]], "born_charges_e": [{"site": "Hf1", "mean": 4.96, "tensor": [[6.51, 0, 0], [0, 6.51, 0], [0, 0, 1.86]]}, {"site": "Hf2", "mean": 5.04, "tensor": [[6.4, 0, 0], [0, 6.82, -0.18], [0, -0.13, 1.91]]}, {"site": "Se", "mean": -2.37, "tensor": [[-3.13, 0, 0], [0, -3.13, 0], [0, 0, -0.84]]}, {"site": "S", "mean": -2.56, "tensor": [[-3.29, -0.1, 0.01], [-0.1, -3.41, -0.01], [-0.04, 0.02, -0.98]]}], "infrared_active_frequencies_cm-1": [59, 59, 81, 126, 136, 149, 184, 227, 248, 261, 305, 305], "permittivity_that_each_adds": [0.0, 0.05, 0.0, 13.6, 0.0, 0.04, 4.67, 0.04, 0.23, 0.0, 0.15, 0.01], "other_optical_frequencies_cm-1": [79, 163, 190, 221, 254, 256, 279, 313, 317, 334], "highest_polar_longitudinal_frequency_cm-1": 319}, "structure": {"cell": {"a": 7.316, "c": 5.995}, "sites": [["Hf", "1a", 0, 0, 0], ["Hf", "3e", 0.5, 0, 0], ["Se", "2d", "1/3", "2/3", 0.2693], ["S", "6i", 0.1669, 0.8331, 0.7631]], "relaxed_in": "r²SCAN+rVV10", "starting_structure": "a calculated one from the Alexandria database"}, "ground_state": {"method": "r²SCAN+rVV10", "program": "dft", "energy_above_hull_meV_per_atom": 3, "magnetic_order": "none"}, "notes_on_the_results": {"notes": ["The least direct gap is only 1.21 eV in r²SCAN+rVV10, whose gaps are usually too narrow, so the electronic permittivity and the figures that grow with it may be too large. In our tests r²SCAN's ε∞ was 7% above measurement in GaAs, but 29% in Cu₂O, whose band edge has d states.", "Of the 18.8 that the ions add to the mean permittivity, 13.6 comes from the vibration at 126 cm⁻¹ (kinetic energy 56% Se, 32% Hf and 12% S) and 4.67 from that at 184 cm⁻¹ (77% S and 14% Se). The polar vibrations' mean frequency, weighted by what each adds and taken over inverse squares, is 137 cm⁻¹.", "The lowest optical vibration's kinetic energy is 92% Hf, and the highest one's 100% S.", "The structure's symmetry forbids piezoelectricity.", "The remaining notes are on the crystal's structure and ground state.", "At its size, the gap in r²SCAN+rVV10 is typically 20 to 40% too narrow, by our tests, and can be under half the real one."], "on_the_method": {"known_error": "In our tests against measurements, in r²SCAN, electronic permittivities over 5, in transition metals' compounds, were typically 16% too high (12 crystals), and static ones from 20 to 40 were 16% off (20, mostly measured at room temperature)."}}, "run_times": {"this_property": ["r²SCAN+rVV10 finite-difference Γ-point phonons with their ground state (12 atoms, 150 k-points): 81 s on 16 vCPUs (AMD EPYC).", "r²SCAN DFPT permittivity and Born charges with their ground state (12 atoms, 150 k-points, 576-point k-mesh for the density and further k-points of its own for the field's response): 1.8 min on 16 vCPUs (AMD EPYC).", "Together these used 50 vCPU-minutes."]}}